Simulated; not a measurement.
{"formula": "Pt6ZnIn", "space_group": "P4/mmm", "property": "orbital make-up of the electronic states", "method": {"name": "r²SCAN, with Löwdin's projections of the states", "program": "our DFT code", "known_error": "In our tests on 61 crystals, our DFT code and VASP agreed within 0.05 eV on a centre and 1 point on a share nine times in ten, but another choice of orbitals often changes a share by 10 to 60% of itself, and typically moves a centre by 0.1 eV, or by 0.3 for an early metal's d and 0.7 for a metal's p."}, "notes": ["Our DFT code projects the states on free atoms' orbitals, made orthogonal by Löwdin's method, and our own script averages over energy, so counts and shares are approximate.", "A shell's centre is the mean energy of the middle 80% of its filled states, over all its element's atoms, and its marks are the means around their 10% and 90% points. Its count includes its share of the bonds, so a formally empty shell has one too.", "In our tests against measurement (in arXiv:1505.05245 and arXiv:2007.11150), r²SCAN put the d states of Zn and Cd 1.6 to 3.2 eV too high.", "Energies are from the Fermi level, and states are counted down to −12 eV, or −17 for Zn 3d, In 5s and In 5p. A shell may have gaps between its marks, so its centre is a mean and needn't be a level. Weight in a distant band can pull a mark far out, and the centre too.", "Densities of states are of both spins, and are converged to about 5%, except beside narrow peaks and in dips. Those at the Fermi level are averaged over about 0.1 eV, so beside a steep edge they take in its tail.", "The rest of the states lies in shells that aren't named, such as most elements' outer s, or in no orbital, as between the atoms. Most metals' empty p shells aren't projected on, so their neighbours' counts and shares take in part of that weight.", "These states are calculated without spin–orbit coupling, which would split In 5p and Pt 5d."], "structure": {"cell": {"a": 3.96, "c": 7.895}, "sites": [["Pt", "1a", 0, 0, 0], ["Pt", "1b", 0, 0, 0.5], ["Pt", "4i", 0, 0.5, 0.2402], ["Zn", "1c", 0.5, 0.5, 0], ["In", "1d", 0.5, 0.5, 0.5]], "relaxed_in": "r²SCAN", "starting_structure": "a calculated one from the Alexandria database"}, "values": {"filled_shells": {"Pt 5d": {"electrons_per_atom": 9.0, "centre_eV": -3.23, "lower_mark_eV": -5.7, "upper_mark_eV": -1.0}, "Zn 3d": {"electrons_per_atom": 10.0, "centre_eV": -7.04, "lower_mark_eV": -7.3, "upper_mark_eV": -5.7}, "In 5s": {"electrons_per_atom": 1.2, "centre_eV": -6.49, "lower_mark_eV": -9.3, "upper_mark_eV": -0.5}, "In 5p": {"electrons_per_atom": 2.1, "centre_eV": -4.73, "lower_mark_eV": -7.8, "upper_mark_eV": -1.5}}, "states_at_the_fermi_level_per_eV_per_atom": 0.8, "mean_states_per_eV_per_atom_in_ranges_from_the_fermi_level": {"−1.5 to 0 eV": 0.97, "−0.3 to 0 eV": 0.78, "0 to 0.3 eV": 0.73, "0 to 1.5 eV": 0.29}, "shares_at_the_fermi_level_percent": {"Pt 5d": 84, "In 5s": 3, "In 5p": 2, "the rest": 12}, "states_at_the_fermi_level_per_eV_per_atom_of_its_element": {"Pt 5d": 0.89, "Zn 3d": 0.014, "In 5s": 0.18, "In 5p": 0.11}}, "ground_state": {"method": "r²SCAN", "program": "our DFT code", "energy_above_hull_meV_per_atom": 6, "magnetic_order": "none"}, "notes_on_the_results": {"notes": ["Within 1.5 eV of the Fermi level the density of states, per eV and atom and averaged over about 0.1 eV, is highest (1.63) at −1.40 eV. Within 1.5 eV of the Fermi level it is lowest (0.061) at +1.05 eV."]}, "run_times": {"this_property": ["Our DFT code, r²SCAN single point with density of states (8 atoms, 405 k-points, 2,601-point k-mesh for the density of states): 14 s on 16 vCPUs (AMD EPYC)."]}}